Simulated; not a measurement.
{"formula": "Ag2CdO4", "space_group": "I4_1/a", "property": "electronic permittivity and Born charges", "method": {"name": "HSE06 perturbation theory, with the ions held, on the structure from r²SCAN", "program": "dft", "known_error": "In our tests of HSE06 on 19 crystals without moments, the electronic permittivity was typically 2% from the measured one, and at worst 35% too low."}, "notes": ["The indices and the reflectance, at normal incidence, hold well below the gap and above the vibrations, and the polarisability is by Clausius and Mossotti's relation. A single permittivity is a mean over directions, and the single index and the reflectance follow from the mean electronic permittivity. The principal indices are listed lowest first, and the birefringence is their spread.", "Tensors have x along a and y in the plane of a and b, and a Born tensor is that of the atom at its site's listed position, with a row for each direction of the field.", "The structure's stability wasn't tested in HSE06.", "The remaining notes are on the crystal's structure and ground state.", "The gap of an oxide of Zn, Cd, In or tetravalent Sn in r²SCAN is often half the real one."], "caution": "Some of these results are doubtful; see the notes after them.", "values": {"electronic_permittivity": 7.56, "refractive_index": 2.75, "principal_refractive_indices": [2.572, 2.572, 3.074], "birefringence": 0.502, "reflectance_below_the_gap": 0.218, "electronic_polarisability_Å3_per_formula_unit": 14.2, "electronic_permittivity_tensor": [[6.61, 0, 0], [0, 6.61, 0], [0, 0, 9.45]], "born_charges_e": [{"site": "Ag", "mean": 2.26, "tensor": [[3.01, 0.71, -0.35], [0.7, 0.86, 0.6], [0.58, 0.14, 2.9]]}, {"site": "Cd", "mean": 2.77, "tensor": [[2.87, -0.12, 0], [0.12, 2.87, 0], [0, 0, 2.55]]}, {"site": "O", "mean": -1.82, "tensor": [[-1.47, 0.31, 0.81], [0.26, -1.9, -0.67], [0.68, -0.6, -2.09]]}]}, "structure": {"origin_choice": 2, "cell": {"a": 5.874, "c": 10.032}, "sites": [["Ag", "8c", 0, 0, 0], ["Cd", "4b", 0, 0.25, 0.625], ["O", "16f", 0.1541, 0.0503, 0.8245]], "relaxed_in": "r²SCAN", "starting_structure": "a guess, made by putting other elements into another crystal's structure, and relaxing or resizing it with learned potentials"}, "ground_state": {"method": "r²SCAN", "program": "dft", "energy_above_hull_meV_per_atom": 0, "magnetic_order": "none"}, "notes_on_the_results": {"notes": ["Where the gap without exact exchange is narrow or closed, as it is here, HSE06's electronic permittivity can be far off."]}, "run_times": {"this_property": ["HSE06 single point (14 atoms, 4×4×4 k-mesh): 35 s on 16 vCPUs (Intel Xeon).", "HSE06 DFPT permittivity and Born charges with their ground state (14 atoms, 4×4×4 k-mesh, 6×6×6 k-mesh for the field's response in a reduced basis, 2×2×2 k-mesh for the exact exchange in that response): 16 min on 16 vCPUs (Intel Xeon).", "Together these used 4.5 vCPU-hours."]}}